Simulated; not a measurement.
{"series": "Br on Se's site in different crystals", "what_changes": "the host, in order of its band gap", "about": "These values are gathered from the members' own records, and the series may have further members that aren't given here. A pair of members is compared in the methods that have both. The methods disagree on it if two put it in opposite orders, each by more than any stated margin, and it's otherwise too close to tell if one is within that margin. Signs are counted likewise. A percentage is null where the mean size is within the margin. Agreement between methods doesn't show that they're right.", "quantities": [{"quantity": "the donor level, at which it stops being positive, in eV below the conduction-band bottom", "methods_and_checks": ["Each member is one guest atom in a supercell at one k-point, corrected for the cell's size, and usually by a larger cell in r²SCAN, which in narrow gaps has four. With VASP its structures were searched for in PBEsol and relaxed in r²SCAN, with rVV10 where that is named. The hybrids HSE06 and DD-RSH-CAM, in our DFT code, start mainly from those and from each other's, and r²SCAN's levels are set against HSE06's band edges, so the three aren't independent. Spin–orbit coupling is left out. Where an element has several sites, members may be on different ones. A value that isn't settled is left out, and the members' own records have further doubts. On 104 measured levels r²SCAN was 14% of the gap off on average, which passed our mark. It missed on 3d metals on a site and in Ge. On 105 measured levels HSE06 was 13% of the gap off on average, which passed our mark. It missed on 3d metals on a site, on interstitials and in Ge. On 98 measured levels DD-RSH-CAM was 16% of the gap off on average, which passed our mark. It missed on 3d metals on a site, on interstitials, in Ge, on single acceptors, on interstitial hydrogen and on 3d metals. The tests of the method as it's run here weren't blind: the calculation, and our rules for which values count, were refined after results on those cases had been seen, though nothing was fitted to them. In earlier blind tests against measurement, all three passed our mark on hydrogen and missed it on single donors, and r²SCAN passed it on 3d metals and missed it on single acceptors. A level in the gap is never negative, so the tally of signs says nothing here."], "members": [{"member": "PbSe (Fm-3m)", "note": "A hydrogen-like model gives it in each method.", "r²SCAN+rVV10": 0.0, "HSE06": 0.0, "DD-RSH-CAM": 0.0}, {"member": "Bi2Se3 (R-3m)", "note": "A hydrogen-like model gives it in each method.", "r²SCAN+rVV10": 0.0, "HSE06": 0.0, "DD-RSH-CAM": 0.0}, {"member": "As2Se3 (C2/m)", "note": "It is (+1/−1) in each method.", "r²SCAN+rVV10": 0.24, "HSE06": 0.17, "DD-RSH-CAM": 0.13}, {"member": "InSe (R3m)", "note": "A hydrogen-like model gives it in each method.", "r²SCAN+rVV10": 0.02, "HSE06": 0.02, "DD-RSH-CAM": 0.02}, {"member": "MoSe2 (P6_3/mmc)", "r²SCAN+rVV10": 0.32, "HSE06": 0.43, "DD-RSH-CAM": 0.45}, {"member": "GeSe (Pnma)", "note": "It is (+1/−1) in each method.", "r²SCAN+rVV10": 0.12, "HSE06": 0.07, "DD-RSH-CAM": 0.04}, {"member": "CdSe (P6_3mc)", "note": "A hydrogen-like model gives it in each method.", "r²SCAN+rVV10": 0.02, "HSE06": 0.02, "DD-RSH-CAM": 0.02}, {"member": "Ge4Se3S (P-1)", "note": "It is (+1/−1) in each method.", "r²SCAN+rVV10": 0.12, "HSE06": 0.08, "DD-RSH-CAM": 0.05}, {"member": "Sb2Se3 (Pnma)", "note": "It is (+1/−1) in each method.", "r²SCAN+rVV10": 0.22, "HSE06": 0.19, "DD-RSH-CAM": 0.17}, {"member": "WSe2 (P6_3/mmc)", "note": "It isn't settled in r²SCAN+rVV10. It has no larger supercell.", "HSE06": 0.3, "DD-RSH-CAM": 0.28}, {"member": "Ge4SeS3 (P-1)", "note": "It is (+1/−1) in HSE06. It is probably shallower than is given in r²SCAN+rVV10. A spread carrier makes it less sure in DD-RSH-CAM.", "r²SCAN+rVV10": 0.03, "HSE06": 0.15, "DD-RSH-CAM": 0.15}, {"member": "As2Se3 (P2_1/c)", "r²SCAN+rVV10": 0.99, "HSE06": 0.95, "DD-RSH-CAM": 1.0}, {"member": "GeSe2 (I-42d)", "note": "It is (+1/−1) in each method.", "r²SCAN+rVV10": 1.02, "HSE06": 1.02, "DD-RSH-CAM": 1.19}, {"member": "GeAsSe (Pnna)", "note": "It is (+1/−1) in each method.", "r²SCAN+rVV10": 0.76, "HSE06": 0.71, "DD-RSH-CAM": 0.8}, {"member": "ZnSe (F-43m)", "note": "A hydrogen-like model gives it in each method.", "r²SCAN": 0.02, "HSE06": 0.02, "DD-RSH-CAM": 0.02}, {"member": "MgZn7Se8 (F-43m)", "note": "A hydrogen-like model gives it in each method.", "r²SCAN": 0.02, "HSE06": 0.02, "DD-RSH-CAM": 0.02}, {"member": "MgZn3Se4 (P-43m)", "note": "A hydrogen-like model gives it in each method.", "r²SCAN": 0.03, "HSE06": 0.03, "DD-RSH-CAM": 0.03}, {"member": "Zn4SeS3 (P-43m)", "note": "A hydrogen-like model gives it in each method.", "r²SCAN": 0.03, "HSE06": 0.03, "DD-RSH-CAM": 0.03}, {"member": "MgZnSe2 (P-4m2)", "note": "A hydrogen-like model gives it in each method.", "r²SCAN+rVV10": 0.04, "HSE06": 0.04, "DD-RSH-CAM": 0.04}], "agreement": {"margin": 0.05, "all methods": {"on_each_member's_sign": {"agree": 7, "disagree": 0, "too_close_to_tell": 12}, "on_each_pair's_order": {"agree": 105, "disagree": 2, "too_close_to_tell": 64}}, "DD-RSH-CAM against HSE06": {"on_each_member's_sign": {"agree": 8, "disagree": 0, "too_close_to_tell": 11}, "on_each_pair's_order": {"agree": 113, "disagree": 0, "too_close_to_tell": 58}, "mean_difference": 0.01, "mean_absolute_difference_as_percent_of_the_mean_size": 11.1, "mean_absolute_difference_in_changes_between_members_as_percent_of_their_mean_size": 14.0}, "r²SCAN+rVV10 against HSE06": {"on_each_member's_sign": {"agree": 8, "disagree": 0, "too_close_to_tell": 6}, "on_each_pair's_order": {"agree": 65, "disagree": 2, "too_close_to_tell": 24}, "mean_difference": 0.00357, "mean_absolute_difference_as_percent_of_the_mean_size": 13.2, "mean_absolute_difference_in_changes_between_members_as_percent_of_their_mean_size": 15.5}, "r²SCAN against HSE06": {"on_each_member's_sign": {"agree": 0, "disagree": 0, "too_close_to_tell": 4}, "on_each_pair's_order": {"agree": 0, "disagree": 0, "too_close_to_tell": 6}, "mean_difference": 0.0, "mean_absolute_difference_as_percent_of_the_mean_size": null, "mean_absolute_difference_in_changes_between_members_as_percent_of_their_mean_size": null}}}, {"quantity": "the acceptor level, at which it turns negative, in eV above the valence-band top", "methods_and_checks": ["Each member is one guest atom in a supercell at one k-point, corrected for the cell's size, and usually by a larger cell in r²SCAN, which in narrow gaps has four. With VASP its structures were searched for in PBEsol and relaxed in r²SCAN, with rVV10 where that is named. The hybrids HSE06 and DD-RSH-CAM, in our DFT code, start mainly from those and from each other's, and r²SCAN's levels are set against HSE06's band edges, so the three aren't independent. Spin–orbit coupling is left out. Where an element has several sites, members may be on different ones. A value that isn't settled is left out, and the members' own records have further doubts. On 104 measured levels r²SCAN was 14% of the gap off on average, which passed our mark. It missed on 3d metals on a site and in Ge. On 105 measured levels HSE06 was 13% of the gap off on average, which passed our mark. It missed on 3d metals on a site, on interstitials and in Ge. On 98 measured levels DD-RSH-CAM was 16% of the gap off on average, which passed our mark. It missed on 3d metals on a site, on interstitials, in Ge, on single acceptors, on interstitial hydrogen and on 3d metals. The tests of the method as it's run here weren't blind: the calculation, and our rules for which values count, were refined after results on those cases had been seen, though nothing was fitted to them. In earlier blind tests against measurement, all three passed our mark on hydrogen and missed it on single donors, and r²SCAN passed it on 3d metals and missed it on single acceptors. A level in the gap is never negative, so the tally of signs says nothing here."], "members": [{"member": "PbSe (Fm-3m)", "note": "None is counted, though there may be one, in each method."}, {"member": "Bi2Se3 (R-3m)", "note": "None is counted, though there may be one, in each method."}, {"member": "As2Se3 (C2/m)", "note": "It is (+1/−1) in each method.", "r²SCAN+rVV10": 0.82, "HSE06": 0.85, "DD-RSH-CAM": 0.81}, {"member": "InSe (R3m)", "note": "None was found in each method."}, {"member": "MoSe2 (P6_3/mmc)", "r²SCAN+rVV10": 1.32, "HSE06": 1.25, "DD-RSH-CAM": 1.21}, {"member": "GeSe (Pnma)", "note": "It is (+1/−1) in each method.", "r²SCAN+rVV10": 1.23, "HSE06": 1.3, "DD-RSH-CAM": 1.26}, {"member": "CdSe (P6_3mc)", "note": "None was found in each method."}, {"member": "Ge4Se3S (P-1)", "note": "It is (+1/−1) in each method.", "r²SCAN+rVV10": 1.33, "HSE06": 1.39, "DD-RSH-CAM": 1.36}, {"member": "Sb2Se3 (Pnma)", "note": "It is (+1/−1) in each method.", "r²SCAN+rVV10": 1.19, "HSE06": 1.25, "DD-RSH-CAM": 1.2}, {"member": "WSe2 (P6_3/mmc)", "note": "None is counted, though there may be one, in each method. It has no larger supercell."}, {"member": "Ge4SeS3 (P-1)", "note": "It is (+1/−1) in HSE06. None is counted, though there may be one, in r²SCAN+rVV10 and DD-RSH-CAM.", "HSE06": 1.48}, {"member": "As2Se3 (P2_1/c)", "r²SCAN+rVV10": 1.31, "HSE06": 1.37, "DD-RSH-CAM": 1.44}, {"member": "GeSe2 (I-42d)", "note": "It is (+1/−1) in each method.", "r²SCAN+rVV10": 1.35, "HSE06": 1.42, "DD-RSH-CAM": 1.66}, {"member": "GeAsSe (Pnna)", "note": "It is (+1/−1) in each method.", "r²SCAN+rVV10": 1.51, "HSE06": 1.58, "DD-RSH-CAM": 1.66}, {"member": "ZnSe (F-43m)", "note": "None was found in each method."}, {"member": "MgZn7Se8 (F-43m)", "note": "None was found in each method."}, {"member": "MgZn3Se4 (P-43m)", "note": "None was found in each method."}, {"member": "Zn4SeS3 (P-43m)", "note": "None was found in each method."}, {"member": "MgZnSe2 (P-4m2)", "note": "None was found in each method."}], "agreement": {"margin": 0.05, "all methods": {"on_each_member's_sign": {"agree": 8, "disagree": 0}, "on_each_pair's_order": {"agree": 18, "disagree": 0, "too_close_to_tell": 10}}, "r²SCAN+rVV10 against HSE06": {"on_each_member's_sign": {"agree": 8, "disagree": 0}, "on_each_pair's_order": {"agree": 19, "disagree": 0, "too_close_to_tell": 9}, "mean_difference": -0.0437, "mean_absolute_difference_as_percent_of_the_mean_size": 4.7, "mean_absolute_difference_in_changes_between_members_as_percent_of_their_mean_size": 18.8}, "DD-RSH-CAM against HSE06": {"on_each_member's_sign": {"agree": 8, "disagree": 0}, "on_each_pair's_order": {"agree": 21, "disagree": 0, "too_close_to_tell": 7}, "mean_difference": 0.0237, "mean_absolute_difference_as_percent_of_the_mean_size": 5.7, "mean_absolute_difference_in_changes_between_members_as_percent_of_their_mean_size": 46.0}}}, {"quantity": "formation energy from the elements at 0 K, with the Fermi level in mid-gap, in eV", "methods_and_checks": ["The guest comes from its element at 0 K, and any atom that it replaces returns to its own, so no compound limits their chemical potentials. The Fermi level is in the middle of HSE06's gap, and each method has its own lowest charge there. The elements have r²SCAN's structures and magnetic orders in each method, but for weak moments and moves worth under 0.05 eV, and any change that r²SCAN found in a larger supercell is added in each. Unless it's noted otherwise, the r²SCAN and rev-vdW-DF2 values are VASP's, shifted by our DFT code's difference from it on single points in r²SCAN. The HSE06 value comes from the same code and supercells as its levels, with no dispersion forces. The rev-vdW-DF2 value comes from single points in VASP on r²SCAN's structures and spins, at each charge within 0.5 eV of the lowest in r²SCAN. HSE06's and rev-vdW-DF2's formation energies haven't been checked against measurements."], "members": [{"member": "PbSe (Fm-3m)", "r²SCAN+rVV10": -0.35, "HSE06": -0.38, "rev-vdW-DF2": -0.29}, {"member": "Bi2Se3 (R-3m)", "r²SCAN+rVV10": -0.51, "HSE06": -0.59, "rev-vdW-DF2": -0.47}, {"member": "As2Se3 (C2/m)", "r²SCAN+rVV10": -0.22, "HSE06": -0.34, "rev-vdW-DF2": -0.25}, {"member": "InSe (R3m)", "r²SCAN+rVV10": 0.39, "HSE06": 0.4, "rev-vdW-DF2": 0.34}, {"member": "MoSe2 (P6_3/mmc)", "r²SCAN+rVV10": 1.0, "HSE06": 1.16, "rev-vdW-DF2": 0.99}, {"member": "GeSe (Pnma)", "r²SCAN+rVV10": 0.38, "HSE06": 0.33, "rev-vdW-DF2": 0.19}, {"member": "CdSe (P6_3mc)", "r²SCAN+rVV10": -0.39, "HSE06": -0.42, "rev-vdW-DF2": -0.39}, {"member": "Ge4Se3S (P-1)", "r²SCAN+rVV10": 0.38, "HSE06": 0.34, "rev-vdW-DF2": 0.24}, {"member": "Sb2Se3 (Pnma)", "r²SCAN+rVV10": -0.39, "HSE06": -0.35, "rev-vdW-DF2": -0.4}, {"member": "WSe2 (P6_3/mmc)", "note": "It has no larger supercell.", "r²SCAN+rVV10": 1.4, "HSE06": 1.55, "rev-vdW-DF2": 1.32}, {"member": "Ge4SeS3 (P-1)", "r²SCAN+rVV10": 0.43, "HSE06": 0.41, "rev-vdW-DF2": 0.3}, {"member": "As2Se3 (P2_1/c)", "r²SCAN+rVV10": 0.48, "HSE06": 0.5, "rev-vdW-DF2": 0.31}, {"member": "GeSe2 (I-42d)", "r²SCAN+rVV10": 0.55, "HSE06": 0.56, "rev-vdW-DF2": 0.38}, {"member": "GeAsSe (Pnna)", "r²SCAN+rVV10": 0.57, "HSE06": 0.57, "rev-vdW-DF2": 0.36}, {"member": "ZnSe (F-43m)", "r²SCAN": 0.28, "HSE06": 0.25, "rev-vdW-DF2": 0.26}, {"member": "MgZn7Se8 (F-43m)", "r²SCAN": 0.15, "HSE06": 0.14, "rev-vdW-DF2": 0.16}, {"member": "MgZn3Se4 (P-43m)", "r²SCAN": 0.09, "HSE06": 0.07, "rev-vdW-DF2": 0.06}, {"member": "Zn4SeS3 (P-43m)", "r²SCAN": 0.33, "HSE06": 0.31, "rev-vdW-DF2": 0.32}, {"member": "MgZnSe2 (P-4m2)", "r²SCAN+rVV10": 0.04, "HSE06": 0.02, "rev-vdW-DF2": 0.0}], "agreement": {"margin": 0.1, "all methods": {"on_each_member's_sign": {"agree": 17, "disagree": 0, "too_close_to_tell": 2}, "on_each_pair's_order": {"agree": 127, "disagree": 0, "too_close_to_tell": 44}}, "rev-vdW-DF2 against HSE06": {"on_each_member's_sign": {"agree": 17, "disagree": 0, "too_close_to_tell": 2}, "on_each_pair's_order": {"agree": 128, "disagree": 0, "too_close_to_tell": 43}, "mean_difference": -0.0579, "mean_absolute_difference_as_percent_of_the_mean_size": 21.2, "mean_absolute_difference_in_changes_between_members_as_percent_of_their_mean_size": 21.3}, "r²SCAN+rVV10 against HSE06": {"on_each_member's_sign": {"agree": 14, "disagree": 0, "too_close_to_tell": 1}, "on_each_pair's_order": {"agree": 86, "disagree": 0, "too_close_to_tell": 19}, "mean_difference": 0.0, "mean_absolute_difference_as_percent_of_the_mean_size": 9.8, "mean_absolute_difference_in_changes_between_members_as_percent_of_their_mean_size": 11.7}, "r²SCAN against HSE06": {"on_each_member's_sign": {"agree": 3, "disagree": 0, "too_close_to_tell": 1}, "on_each_pair's_order": {"agree": 4, "disagree": 0, "too_close_to_tell": 2}, "mean_difference": 0.02, "mean_absolute_difference_as_percent_of_the_mean_size": 10.4, "mean_absolute_difference_in_changes_between_members_as_percent_of_their_mean_size": 7.2}}}]}